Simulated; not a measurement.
{"formula": "NiCuIn3", "space_group": "Imma", "property": "Bader charges", "method": {"name": "r²SCAN, with Bader's analysis of the density", "program": "our DFT code", "known_error": "In our tests on over 100 crystals, our DFT code's and VASP's mean charges of an element differed by 0.01 e in the median, and by about 0.3 e at most, in perchlorates, where our DFT code's match a calculation with all the electrons."}, "notes": ["Sites are numbered by element in the order of the structure's list, and are given only where an element's atoms differ by 0.05 e or more.", "A Bader charge is not an oxidation state: in a salt it's usually smaller, and in an alloy it also counts how the atoms share the space.", "Our own script averages the atoms' charges, and gives any maximum of the density on a bond between two like atoms of a non-metal or metalloid to those atoms.", "Electrons between the atoms, as in an electride, count as an atom's unless the density has a maximum there."], "values": {"mean_charges_e": {"Ni": -0.41, "Cu": -0.32, "In": 0.24}, "charges_of_unlike_sites_e": {"Ni1": -0.46, "Ni2": -0.35, "In1": 0.27, "In2": 0.27, "In3": 0.19}, "mean_basin_volumes_Å3": {"Ni": 14.4, "Cu": 15.2, "In": 20.7}}, "structure": {"cell": {"a": 4.402, "b": 12.704, "c": 13.139}, "sites": [["Ni", "4e", 0, 0.25, 0.0004], ["Ni", "4e", 0, 0.25, 0.3503], ["Cu", "8h", 0, 0.002, 0.6766], ["In", "8h", 0, 0.1213, 0.5052], ["In", "8h", 0, 0.1311, 0.1645], ["In", "8h", 0, 0.1332, 0.8365]], "relaxed_in": "r²SCAN", "starting_structure": "a calculated one from the Alexandria database"}, "ground_state": {"method": "r²SCAN", "program": "our DFT code", "energy_above_hull_meV_per_atom": 60, "magnetic_order": "none"}, "run_times": {"this_property": ["Our DFT code, r²SCAN single point with Bader charges (20 atoms, 288 k-points): 40 s on 16 vCPUs (Intel Xeon)."]}}